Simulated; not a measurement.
{"formula": "La3Ga5HfO14", "space_group": "P321", "property": "surface energy and band edges", "of": {"face": "(1 0 -1 1)", "terminations": ["O, with Ga at 0.21 Å beneath it as cut", "O, with La at 0.19 Å beneath it as cut"]}, "method": {"name": "r²SCAN on a slab", "program": "dft"}, "notes": ["The cut isn't flat, but goes round some atoms.", "The cut breaks 10.9 La–O (2.45 to 2.92 Å) and 5.4 Ga–O (1.85 Å) bonds per nm², for the two new faces together.", "The slab's two sides differ, so its energy and stress are their means, and any pair of numbers is in the order of the terminations.", "The slab is bare and stoichiometric. A learned potential (PET-OMat) chose its cut.", "The values leave out spin–orbit coupling.", "The remaining notes are on the crystal's structure and ground state.", "The gap in r²SCAN is typically 20 to 30% too narrow, by our tests."], "caution": "Some of these results are doubtful; see the notes after them.", "values": {"mean_surface_energy_J_per_m2": null, "ionisation_energy_eV": null, "electron_affinity_eV": null}, "structure": {"cell": {"a": 8.297, "c": 5.16}, "sites": [["La", "3e", 0.4264, 0, 0], ["Ga", "2d", "1/3", "2/3", 0.469], ["Ga", "3f", 0.7536, 0, 0.5], ["Hf", "1a", 0, 0, 0], ["O", "2d", "1/3", "2/3", 0.8185], ["O", "6g", 0.0829, 0.2281, 0.7568], ["O", "6g", 0.1469, 0.6879, 0.3034]], "relaxed_in": "r²SCAN", "starting_structure": "a calculated one from the Materials Project", "slab": {"atoms": 115, "thickness_A": 21.0, "surface_cell": {"a": 8.3, "b": 9.77, "gamma": 64.9}}}, "ground_state": {"method": "r²SCAN", "program": "dft", "energy_above_hull_meV_per_atom": 2, "magnetic_order": "none"}, "notes_on_the_results": {"notes": ["As cut, the slab has an electric field inside, from a polar cut or from charge that passes between its sides, and it wasn't relaxed. Another termination of this face needn't have one. Such a field tilts a slab's levels, and makes its energy depend on its thickness. So its figures are unreliable, and none is given as a value."], "on_the_method": {"known_error": "None applies, since it gives no value."}}, "run_times": {"this_property": ["The learned potential PET-OMat, first guess at the structure, which DFT may not use (23 atoms): 9 s on 4 vCPUs (AMD EPYC).", "The learned potential PET-OMat, screening and relaxations of candidate slabs, 5 runs: from 94 s (at most 128 atoms, 1 face) to 10 min (at most 128 atoms, 12 faces) on 16 vCPUs, summing to 19 min.", "r²SCAN single point, 20 runs: from 18 s (46 atoms, 6 k-points, cell with vacuum) to 20 min (138 atoms, 36 k-points, cell with vacuum) on 16 vCPUs, summing to 87 min.", "r²SCAN single point, 4 runs (23 atoms): from 49 s (54 k-points) to 81 s (72 k-points) on 4 vCPUs (Intel Xeon), summing to 4.1 min.", "r²SCAN relaxation in a fixed cell, 4 runs (cell with vacuum): from 49 s (46 atoms, 8 k-points, 10 steps) to 2.5 min (138 atoms, 4 k-points, 8 steps) on 16 vCPUs, summing to 6.7 min.", "r²SCAN single point with band energies, 2 runs (cell with vacuum): 5.2 min (69 atoms, 12 k-points, bands at 29 k-points) and 10 min (138 atoms, 9 k-points, bands at 14 k-points) on 16 vCPUs (Intel Xeon).", "r²SCAN single point with band energies (23 atoms, 36 k-points, bands at 1 k-point): 26 s on 4 vCPUs (Intel Xeon).", "HSE06 single point with band energies (23 atoms, 36 k-points, bands at 2 k-points): 36 s on 16 vCPUs (AMD EPYC).", "HSE06 single point, 2 runs (cell with vacuum): 2.1 min (46 atoms, 6 k-points) and 3.8 min (92 atoms, 4 k-points) on 16 vCPUs.", "Together these used 36 vCPU-hours.", "These runs were for 6 cuts of its faces together."]}}